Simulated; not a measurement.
{"material": "amorphous SiO₂/largely crystalline HfO₂ with an oxide layer of 50% Mo and 50% Zr", "family": "dipole layers between amorphous silica and largely crystalline hafnia", "design": {"dopant": "Zr", "codopant": "Mo", "share": 50}, "added_cations_1e14_per_cm2": {"Mo": 3.63, "Zr": 3.63}, "method": "Learned potentials made this structure. NEP89 quenched the two films, and PET-MAD relaxed them, and then, with every mass set to 25 u, melted the middle of the stack at 5000 K, held it at 3200 K for 4.5 ps, cooled it to 1400 K in 9 ps and then to 100 K, and relaxed it. r²SCAN at 500 eV (PAW, Γ point, dipole correction) then relaxed it for up to 12 steps, towards 0.12 eV/Å. Atoms tagged 0 stayed where the potentials put them, and those tagged 2 moved as one body. The undoped stacks' and crystalline oxides' values were calculated beforehand in the DFT code, with the same PAW files. A threshold shift is the vacuum step of a blank, which is the same stack with a layer of HfO₂, less this stack's.", "check_against_measurements": "This method missed its check: for six elements, differences between mean shifts were 0.32 V off, where 0.25 was allowed and predicting no change gives 0.44. That supports a large change's direction, and not its size. The other quantities are unchecked. No measured shift was compared for Mo. No measured shift was compared for Zr.", "limits": "There is no silicon channel, gate metal or fixed charge, and the layer was put at the interface by hand. The potentials have no explicit long-range electrostatics. PET-MAD's energies favour large dipoles more than r²SCAN's do, so it probably exaggerates differences between layers. The slab's free faces can set its gap. The melt's height is fixed by an assumed volume for each oxide, which the added thickness mostly repeats.", "note": "This is one small glass. Its step scatters from glass to glass by 0.6 to 1.2 V, depending on the layer, so only the mean of many is a prediction. A state's shares are as the DFT code divides it among the atoms, and another division would give other shares.", "zero_of_the_shifts": "The blank only adds HfO₂ to HfO₂, which should shift nothing, yet its vacuum step lies 0.26 ± 0.05 V from that of the stack with no layer, for an unknown cause. So the zero of these shifts is unsure by about that much, and those from the blank were mostly more negative than the measured ones. This layer's mean shift is negative from the blank and positive from the stack with no layer, so the calculation doesn't show which way it moves a threshold.", "threshold_shift_of_all_cells_V": {"mean": -0.153, "standard_error": 0.071, "cells": 123, "mean_from_the_stack_with_no_layer": 0.115}, "r2SCAN": {"vacuum_step_hafnia_less_silica_eV": -0.613, "slab_gap_eV": 2.673, "highest_filled_state_shares": {"O": 0.95, "Si": 0.0, "Hf": 0.05, "Zr": 0.0, "Mo": 0.0}, "lowest_empty_state_shares": {"O": 0.4, "Si": 0.0, "Hf": 0.04, "Zr": 0.01, "Mo": 0.55}, "threshold_shift_V": -0.183, "largest_force_left_eV_per_angstrom": 0.087, "dopants": {"Mo": {"effective_coordination_number": 3.85, "oxygen_bond_angstrom": 1.77, "share_of_its_oxygens_on_Si": 0.06, "share_of_its_oxygens_on_Hf": 0.5}, "Zr": {"effective_coordination_number": 4.96, "oxygen_bond_angstrom": 2.04, "share_of_its_oxygens_on_Si": 0.16, "share_of_its_oxygens_on_Hf": 0.58}}, "Si_O_Si_bridges": 46, "oxygens_on_one_Si": 4, "O_O_bonds": 0}, "structure_from_the_learned_potentials": {"cell_angstrom": [10.5, 10.5, 30.0], "elements": "O Si O O Si O O O Si O O O Si Si O O Si O O Si Si Si O O O O O O O Si Si O O Si O Si Si O Si O O O O O O O Si O O Si O Si O Si O Si O O O Si O O O Si O O Si Si O O O O O O Hf O O Hf O Hf O Hf O O Hf O O O O O O Hf O O Hf Hf O O Hf O Hf O O O O O O Hf Hf Hf O Hf O Hf Hf O Hf O O O O Hf O O O Hf Hf O O Hf O O O Hf O O Hf O O O Hf O O O O O O O Zr O Zr Mo O O O O O Mo O O Zr O O Mo O O O O O O Zr Mo", "tags": "1110100111100111100000000110110111001101000010001111101001101001000010112221222212112121221121211111221121111122211211221122122112221211122212211111111111111111111111111111", "positions_angstrom": [[2.958, 9.726, 11.491], [9.814, 9.729, 12.062], [5.927, 6.088, 9.199], [5.727, 4.44, 7.348], [4.487, 7.428, 13.381], [9.86, 3.636, 5.948], [4.069, 10.345, 7.686], [7.472, 7.804, 10.337], [0.715, 1.889, 11.884], [6.752, 3.724, 9.601], [5.63, 7.288, 12.182], [3.89, 1.062, 5.344], [5.192, 7.603, 6.132], [6.039, 0.859, 10.938], [0.715, 5.26, 10.299], [3.176, 5.87, 9.283], [1.596, 6.304, 9.394], [2.062, 2.992, 5.696], [9.553, 6.292, 6.106], [6.739, 4.906, 8.505], [4.602, 10.347, 6.141], [10.162, 10.208, 6.574], [0.714, 2.523, 7.884], [4.682, 3.587, 5.26], [3.867, 2.398, 7.602], [8.55, 9.434, 12.984], [2.239, 1.608, 12.31], [0.279, 1.008, 5.776], [8.832, 2.154, 9.075], [8.506, 8.663, 9.421], [3.622, 2.554, 5.983], [1.672, 7.691, 10.26], [4.756, 1.256, 11.848], [6.007, 8.212, 10.914], [6.201, 0.14, 6.309], [4.479, 6.776, 8.976], [2.068, 8.389, 11.698], [0.588, 1.676, 10.292], [4.22, 1.172, 8.628], [3.135, 1.194, 9.815], [7.399, 4.626, 5.372], [4.439, 8.884, 5.434], [8.222, 4.952, 7.819], [5.248, 6.187, 5.337], [5.666, 1.087, 9.367], [1.017, 6.368, 7.813], [5.783, 4.693, 5.755], [9.318, 7.638, 8.441], [0.636, 8.808, 12.355], [10.268, 4.649, 11.473], [4.986, 8.802, 14.078], [3.27, 0.799, 11.386], [10.216, 0.771, 12.466], [8.778, 4.847, 6.272], [6.242, 9.786, 11.364], [7.301, 9.563, 6.811], [8.658, 9.953, 6.033], [0.462, 3.431, 12.293], [2.994, 7.454, 12.668], [10.303, 7.266, 7.197], [7.349, 1.763, 11.229], [10.142, 0.188, 8.128], [4.367, 7.405, 7.502], [7.973, 2.894, 10.219], [7.586, 9.566, 8.414], [0.325, 8.695, 6.543], [10.347, 1.604, 8.895], [0.586, 2.57, 6.268], [8.915, 4.004, 10.899], [6.732, 8.081, 6.409], [9.413, 9.521, 10.474], [4.719, 8.089, 9.93], [8.759, 9.478, 22.726], [5.259, 6.755, 22.925], [1.76, 8.229, 24.311], [8.186, 8.26, 18.729], [3.501, 1.833, 24.735], [0.006, 0.393, 23.205], [5.252, 4.226, 22.728], [0.006, 5.642, 23.212], [3.747, 4.014, 16.5], [5.262, 8.228, 24.315], [3.433, 8.096, 20.852], [1.848, 2.479, 18.487], [7.007, 0.391, 23.212], [3.558, 0.157, 21.058], [7.005, 1.831, 24.74], [6.302, 0.893, 14.633], [0.009, 9.524, 24.678], [1.757, 6.754, 22.923], [7.015, 5.389, 21.022], [8.738, 4.13, 20.553], [1.756, 1.505, 22.919], [7.147, 0.937, 17.303], [8.753, 2.978, 24.316], [1.671, 9.137, 20.613], [1.84, 0.056, 19.136], [9.798, 5.772, 12.573], [6.909, 6.685, 19.349], [7.029, 2.858, 20.932], [1.754, 2.977, 24.312], [7.012, 9.524, 24.688], [8.854, 0.202, 19.146], [10.41, 8.291, 16.925], [3.509, 7.085, 24.735], [5.277, 0.1, 19.168], [3.365, 2.826, 20.698], [6.947, 1.435, 19.472], [1.958, 4.096, 17.172], [5.252, 9.224, 20.636], [0.006, 1.83, 24.736], [3.507, 5.642, 23.21], [8.758, 6.755, 22.924], [0.205, 1.218, 19.259], [1.656, 4.086, 20.621], [8.756, 1.508, 22.923], [8.127, 4.47, 17.28], [10.445, 8.18, 20.608], [3.511, 9.527, 24.686], [0.01, 7.082, 24.739], [10.173, 3.602, 17.079], [8.743, 9.166, 20.641], [5.264, 9.475, 22.73], [5.257, 1.504, 22.926], [10.463, 2.852, 20.364], [8.76, 8.228, 24.313], [7.006, 5.64, 23.213], [10.496, 5.228, 21.121], [1.977, 7.928, 18.721], [3.506, 0.391, 23.209], [6.997, 4.273, 24.689], [1.763, 9.476, 22.725], [0.089, 0.2, 21.045], [5.253, 2.979, 24.314], [7.03, 0.117, 21.062], [8.215, 2.962, 18.709], [3.59, 1.319, 19.347], [8.748, 4.227, 22.731], [7.011, 7.081, 24.74], [1.754, 4.226, 22.729], [5.215, 3.941, 20.627], [10.499, 4.273, 24.686], [3.502, 4.276, 24.686], [1.24, 5.87, 16.337], [5.251, 7.851, 19.107], [7.03, 8.057, 20.927], [5.27, 2.568, 19.077], [5.227, 5.305, 19.148], [4.941, 5.574, 16.31], [6.782, 6.001, 17.194], [3.584, 6.641, 19.387], [5.989, 1.701, 16.186], [10.265, 0.7, 17.078], [4.419, 1.313, 16.758], [2.059, 5.102, 18.92], [2.333, 8.517, 15.756], [9.167, 2.148, 14.797], [10.377, 2.17, 15.978], [7.592, 7.246, 14.084], [7.609, 9.233, 15.876], [8.823, 9.472, 17.332], [7.212, 4.637, 13.302], [3.468, 5.353, 21.085], [8.383, 5.714, 13.837], [1.485, 2.579, 15.436], [4.632, 6.222, 14.452], [8.891, 5.135, 15.454], [3.604, 6.654, 17.242], [6.468, 3.496, 16.288], [8.62, 5.458, 18.964], [6.899, 9.37, 14.085], [1.594, 7.556, 16.92]]}, "structure_after_r2SCAN": {"cell_angstrom": [10.5, 10.5, 30.0], "elements": "O Si O O Si O O O Si O O O Si Si O O Si O O Si Si Si O O O O O O O Si Si O O Si O Si Si O Si O O O O O O O Si O O Si O Si O Si O Si O O O Si O O O Si O O Si Si O O O O O O Hf O O Hf O Hf O Hf O O Hf O O O O O O Hf O O Hf Hf O O Hf O Hf O O O O O O Hf Hf Hf O Hf O Hf Hf O Hf O O O O Hf O O O Hf Hf O O Hf O O O Hf O O Hf O O O Hf O O O O O O O Zr O Zr Mo O O O O O Mo O O Zr O O Mo O O O O O O Zr Mo", "tags": "1110100111100111100000000110110111001101000010001111101001101001000010112221222212112121221121211111221121111122211211221122122112221211122212211111111111111111111111111111", "positions_angstrom": [[2.926, 9.712, 11.451], [9.809, 9.72, 12.061], [5.926, 6.087, 9.194], [5.727, 4.44, 7.348], [4.466, 7.408, 13.344], [9.86, 3.636, 5.948], [4.069, 10.345, 7.686], [7.478, 7.783, 10.328], [0.727, 1.877, 11.879], [6.754, 3.725, 9.601], [5.607, 7.261, 12.141], [3.89, 1.062, 5.344], [5.192, 7.603, 6.132], [6.041, 0.841, 10.927], [0.718, 5.238, 10.28], [3.177, 5.869, 9.284], [1.595, 6.294, 9.388], [2.062, 2.992, 5.696], [9.553, 6.292, 6.106], [6.739, 4.906, 8.505], [4.602, 10.347, 6.141], [10.162, 10.208, 6.574], [0.714, 2.523, 7.884], [4.682, 3.587, 5.26], [3.867, 2.398, 7.602], [8.544, 9.446, 12.981], [2.248, 1.59, 12.307], [0.279, 1.008, 5.776], [8.826, 2.139, 9.061], [8.505, 8.661, 9.42], [3.622, 2.554, 5.983], [1.646, 7.683, 10.242], [4.758, 1.21, 11.844], [6.011, 8.196, 10.895], [6.201, 0.14, 6.309], [4.479, 6.776, 8.976], [2.043, 8.376, 11.683], [0.593, 1.666, 10.286], [4.22, 1.172, 8.628], [3.14, 1.199, 9.813], [7.399, 4.626, 5.372], [4.439, 8.884, 5.434], [8.222, 4.952, 7.819], [5.248, 6.187, 5.337], [5.668, 1.087, 9.359], [1.017, 6.368, 7.813], [5.783, 4.693, 5.755], [9.318, 7.638, 8.441], [0.615, 8.78, 12.352], [10.275, 4.632, 11.459], [4.952, 8.794, 14.024], [3.267, 0.778, 11.378], [10.233, 0.755, 12.453], [8.778, 4.847, 6.272], [6.26, 9.769, 11.339], [7.301, 9.563, 6.811], [8.658, 9.953, 6.033], [0.479, 3.422, 12.277], [2.975, 7.433, 12.63], [10.303, 7.266, 7.197], [7.346, 1.751, 11.219], [10.142, 0.188, 8.128], [4.367, 7.405, 7.502], [7.969, 2.879, 10.21], [7.586, 9.566, 8.414], [0.325, 8.695, 6.543], [10.347, 1.604, 8.895], [0.586, 2.57, 6.268], [8.933, 3.974, 10.878], [6.732, 8.081, 6.409], [9.407, 9.521, 10.471], [4.724, 8.1, 9.908], [8.708, 9.538, 22.667], [5.209, 6.816, 22.866], [1.71, 8.29, 24.252], [8.161, 8.297, 18.669], [3.451, 1.894, 24.676], [-0.044, 0.453, 23.146], [5.202, 4.286, 22.67], [-0.044, 5.702, 23.153], [3.709, 4.045, 16.472], [5.211, 8.289, 24.257], [3.384, 8.161, 20.785], [1.798, 2.543, 18.414], [6.957, 0.452, 23.153], [3.501, 0.219, 20.996], [6.955, 1.891, 24.681], [6.254, 0.877, 14.595], [-0.041, 9.585, 24.619], [1.707, 6.815, 22.864], [6.956, 5.444, 20.957], [8.7, 4.181, 20.503], [1.706, 1.566, 22.86], [7.083, 0.926, 17.251], [8.703, 3.038, 24.257], [1.63, 9.215, 20.555], [1.788, 0.129, 19.073], [9.793, 5.761, 12.542], [6.87, 6.737, 19.289], [6.992, 2.913, 20.872], [1.703, 3.037, 24.253], [6.962, 9.585, 24.629], [8.807, 0.249, 19.097], [10.379, 8.376, 16.852], [3.458, 7.145, 24.676], [5.226, 0.159, 19.121], [3.309, 2.895, 20.625], [6.899, 1.484, 19.428], [1.913, 4.162, 17.118], [5.201, 9.277, 20.58], [-0.045, 1.89, 24.677], [3.457, 5.702, 23.151], [8.708, 6.816, 22.865], [0.147, 1.287, 19.202], [1.609, 4.163, 20.569], [8.706, 1.568, 22.864], [8.088, 4.488, 17.229], [10.408, 8.252, 20.553], [3.461, 9.588, 24.628], [-0.04, 7.143, 24.68], [10.138, 3.653, 17.014], [8.697, 9.22, 20.59], [5.214, 9.536, 22.671], [5.207, 1.564, 22.867], [10.425, 2.922, 20.301], [8.71, 8.289, 24.254], [6.956, 5.701, 23.154], [10.445, 5.291, 21.057], [1.934, 7.998, 18.645], [3.456, 0.452, 23.15], [6.946, 4.334, 24.631], [1.713, 9.537, 22.666], [0.04, 0.271, 20.983], [5.203, 3.04, 24.256], [6.984, 0.168, 21.007], [8.196, 2.978, 18.641], [3.536, 1.388, 19.286], [8.697, 4.288, 22.673], [6.96, 7.142, 24.682], [1.703, 4.286, 22.67], [5.167, 4.009, 20.563], [10.448, 4.334, 24.627], [3.452, 4.337, 24.628], [1.199, 5.936, 16.269], [5.211, 7.904, 19.051], [6.988, 8.106, 20.866], [5.234, 2.629, 19.033], [5.17, 5.358, 19.064], [4.898, 5.602, 16.293], [6.75, 6.02, 17.13], [3.534, 6.709, 19.321], [5.941, 1.709, 16.138], [10.216, 0.748, 17.034], [4.373, 1.35, 16.73], [2.017, 5.167, 18.857], [2.303, 8.567, 15.674], [9.187, 2.182, 14.713], [10.367, 2.213, 15.928], [7.538, 7.249, 14.01], [7.553, 9.232, 15.839], [8.779, 9.529, 17.287], [7.193, 4.632, 13.218], [3.419, 5.423, 21.02], [8.343, 5.723, 13.772], [1.478, 2.616, 15.398], [4.608, 6.206, 14.41], [8.833, 5.16, 15.391], [3.559, 6.715, 17.175], [6.456, 3.49, 16.231], [8.564, 5.484, 18.908], [6.866, 9.37, 14.055], [1.552, 7.625, 16.845]]}, "run_times": ["melt and quench of 2 cells with the learned potential PET-MAD, 64 runs (172 atoms): 2,144 to 6,633 s each on 4 vCPUs (AMD EPYC, Intel Xeon).", "r²SCAN relaxation, 127 runs (172 atoms): 118 to 975 s each on 16 vCPUs (AMD EPYC, Intel Xeon).", "HSE06 single point, 4 runs (172 atoms): 532 to 841 s each on 16 vCPUs (AMD EPYC)."]}